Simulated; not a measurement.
{"formula": "BaCo2GeAs", "space_group": "I4mm", "property": "magnetic moments under pressure", "method": {"name": "r²SCAN, from cells of slightly less and more volume with the shape and atoms relaxed, at 0 K", "program": "dft", "known_error": "In our tests of r²SCAN on three strongly magnetic metals, the net moment's fall with pressure was within 12% of the measured one in two of them, but three times too small in YFe₂, and in 29 crystals whose d ln m/d ln V was 1 or more, another meta-GGA found no magnetic order in half, and typically differed by a factor of two in the rest."}, "notes": ["The remaining notes are on the crystal's structure and ground state.", "r²SCAN puts the magnetic metals Cr, Fe and Co too low in energy beside many of their compounds, so one that has been made can seem unstable, most of all where that element is among its competing phases.", "r²SCAN can give a metal moments that are too large, or that the real one lacks, and can choose the wrong order."], "caution": "The crystal's structure or ground state is in some doubt; see the notes after the results.", "structure": {"cell": {"a": 3.997, "c": 12.477}, "sites": [["Ba", "2a", 0, 0, 0], ["Co", "4b", 0, 0.5, 0.2457], ["Ge", "2a", 0, 0, 0.3412], ["As", "2a", 0, 0, 0.6529]], "relaxed_in": "r²SCAN", "starting_structure": "a calculated one from the Open Quantum Materials Database"}, "values": {"log_moment_slope_with_log_volume": 3.45, "hydrostatic_bulk_modulus_GPa": 63.9}, "ground_state": {"method": "r²SCAN", "program": "dft", "energy_above_hull_meV_per_atom": 90, "magnetic_order": "antiferromagnetic"}, "notes_on_the_results": {"notes": ["With 2% less and more volume (steps of 0.02 in ln V), and the shape and atoms relaxed, in the same magnetic order, the pressure changes by +1.34 and −1.22 GPa, which is a bulk modulus of 63.9 GPa. Each 1% of volume changes a by 0.32% and c by 0.36%.", "The integral of the spin density's size, which is 0.49 μB per atom, changes by −7.04% when squeezed and by +6.75% when stretched, so d ln m/d ln V is 3.45.", "The remaining notes are on the crystal's structure and ground state.", "In its magnetic order, a distortion strains the crystal by up to 0.9%, which is averaged out in the structure that is given."]}, "run_times": {"this_property": ["r²SCAN relaxation in a fixed cell, 6 runs (10 atoms, 504 k-points, spin-polarised): from 27 s to 60 s (both of those: 3 steps) on 16 vCPUs (AMD EPYC), summing to 3.9 min."]}}